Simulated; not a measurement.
{"fragment": "cyclo[CCCHCHCHCH]", "formula": "C6H4", "face": "Mo(321)", "about": "Part of a network of reactions for the thermal atomic layer deposition of Mo on itself. The slab was cut from the crystal at rev-vdW-DF2's lattice (a = 3.149 Å), and is 8.2 Å thick, with its lowest 45% of atoms held. It has narrow (110) terraces, between close-packed steps. In rev-vdW-DF2's tests of this slab with Cl, CO and an adatom, a finer k-mesh than the energies' moved an energy of adsorption by up to 0.02 eV (0.9%), a wider cell (where the site was the same) by 0.010 eV (0.5%), and more held layers by 0.007 eV (0.4%), where the percentages are of those energies' mean size.", "method": "Plane-wave PAW DFT. rev-vdW-DF2 made the structures and vibrations, from starts that learned potentials proposed, and r²SCAN+rVV10, optB88-vdW and RPBE are single points on those structures. optB88-vdW is close kin to rev-vdW-DF2, so their agreement shows little, and RPBE has no dispersion, so it binds large fragments too weakly. A star marks what is adsorbed. Each fragment is alone in its cell on a clean face, where a film that grows is crowded and rough. Energies are electronic, with no zero-point energy unless they say so. The slab is Mo66, with its lowest 30 atoms held, in a cell of 1.11 nm² by 25 Å, with a dipole correction. Its k-mesh is 2×2 shifted for structures and 3×3 for energies, which are extrapolated from a Gaussian smearing of 0.2 eV. Each energy had a search for lower electronic states. rev-vdW-DF2's also tested for a magnet, and the other methods have spin only where it found one. Free molecules and solids were relaxed in rev-vdW-DF2 too, in cells and meshes of their own, and each method has one cutoff for them and the slab. Atoms count as bonded within 1.22 times the sum of their covalent radii plus 0.1 Å, and hollows of different stacking aren't told apart. Wavenumbers are with the slab held still, so by the reduced mass the stretch of a bond to one of its atoms is too low, by up to about half where that atom is much the lighter.", "search": "The learned potential PET-MAD relaxed 112 starts, which were made by docking it at random sites. It then tried 96 changes to the lowest. Another learned potential relaxed 144 more starts. DFT relaxed 5 of the proposed structures.", "known_errors": ["Against 9 binding energies of H, O and small molecules on Ru, Rh and Ir, derived from measurements, the mean absolute error was 0.33 eV (29% of the mean size) in rev-vdW-DF2, 0.49 (43%) in r²SCAN+rVV10, 0.33 (29%) in optB88-vdW and 0.29 (25%) in RPBE. In rev-vdW-DF2, all of them were too strong. RPBE's error is mostly that of NH₃ and two alkanes, which it binds too weakly or not at all. In rev-vdW-DF2, 7 differences between them of over 0.2 eV (0.61 on average) were 25% off, and 100% had the right sign. So rev-vdW-DF2 missed our pass mark (0.2 eV and 25%, with differences under 50% off and 85% right in sign). Trends between faces are barely tested. No measured case had a halogen, a precursor or a large ligand, or was on Mo or a compound.", "A random 75 early fragments were searched again, about three times as hard and from another seed. In rev-vdW-DF2 that found a state over 0.1 eV lower (3% of a mean formation energy) in 6 of them, by at most 0.8 eV. The larger ones among them had had about 50 to 65 starts on PET-MAD, where later ones have 112."], "first_starts_that_became_something_else_on_PET-MAD": {"cyclo[CCCHCCHCH]* + H*": 2, "cyclo[CCCCHCHCH]* + H*": 2}, "formation_energy_eV": {"reaction": "6 CH4(g) → cyclo[CCCHCHCHCH]* + 10 H2(g)", "rev-vdW-DF2": 4.64, "r²SCAN+rVV10": 5.36, "optB88-vdW": 4.8, "RPBE": 6.81, "range": "2.17 eV, 40% of their mean size (0.72 eV without RPBE)", "signs": "agree"}, "in_rev-vdW-DF2": {"bonded": "C to 3 Mo; C to 4 Mo; C to 1 Mo (×4)", "bonds_to_the_slab_Å": {"C1–Mo(s)": [2.22, 2.23, 2.31], "C2–Mo(s)": [2.18, 2.33, 2.53, 2.56], "C3–Mo(s)": [2.22], "C5–Mo(s)": [2.42], "C7–Mo(s)": [2.32], "C9–Mo(s)": [2.66]}, "own_bonds_Å": {"C1–C2": 1.48, "C2–C3": 1.46, "C3–C5": 1.45, "C5–C7": 1.45, "C1–C9": 1.45, "C7–C9": 1.41}, "bader_charge_e": -1.57, "bader_charges_e": {"C1": -0.59, "C2": -0.54, "C3": -0.17, "C5": -0.18, "C7": -0.18, "C9": -0.08}, "work_function_eV": {"clean": 4.45, "with_it": 4.05}, "d_band_centre_of_the_bonded_atoms_when_clean_eV": -0.2, "largest_move_of_a_slab_atom_Å": 0.18, "wavenumbers_cm-1": "90 157 192 217 256 275 400 483 564 570 602 678 687 787 831 841 908 937 1007 1084 1115 1181 1267 1313 1367 1405 3021 3038 3059 3068", "poses_and_their_eV_above_it_on_the_structures_mesh": [["C to 3 Mo; C to 4 Mo; C to 1 Mo (×4)", 0.0], ["C to 3 Mo; C to 4 Mo; C to 1 Mo (×3); C to 2 Mo", 0.03], ["C to 4 Mo; C to 3 Mo; C to 1 Mo (×4)", 0.23], ["C to 4 Mo; C to 3 Mo; C to 1 Mo (×3); C to 2 Mo", 0.25]], "structure_Å": "C1 0.00 0.00 0.50; C2 0.60 -1.35 0.47; C3 0.27 -2.28 1.55; H4 1.06 -2.88 2.02; C5 -1.04 -2.15 2.13; H6 -1.35 -2.86 2.91; C7 -1.70 -0.86 2.10; H8 -2.51 -0.66 2.82; C9 -1.13 0.20 1.39; H10 -1.54 1.20 1.53; Mo(s) -0.94 -0.64 -1.40; Mo(s) 0.12 1.85 -0.73; Mo(s) 2.02 -0.10 -0.61; Mo(s) 1.17 -2.51 -1.47; Mo(s) -0.95 -3.33 0.02; Mo(s) -2.88 -1.38 0.17"}, "run_times": ["a search for a fragment's poses with the learned potential PET-MAD (76 atoms): 481 s on 16 vCPUs (AMD EPYC).", "relaxations with a learned potential, and not DFT (76 atoms): 16 s on one shared H100.", "rev-vdW-DF2 relaxation of a slab, 6 runs (66 to 76 atoms): 29 to 226 s each on 16 vCPUs (AMD EPYC, Intel Xeon).", "rev-vdW-DF2 single point on a slab, with a search for lower electronic states, 4 runs (66 to 76 atoms): 16 to 964 s each on 16 vCPUs (AMD EPYC).", "r²SCAN+rVV10 single point on a slab, with a search for lower electronic states, 2 runs (66 to 76 atoms): 117 to 336 s each on 16 vCPUs (AMD EPYC, Intel Xeon).", "optB88-vdW single point on a slab, with a search for lower electronic states, 2 runs (66 to 76 atoms): 36 to 60 s each on 16 vCPUs (AMD EPYC).", "RPBE single point on a slab, with a search for lower electronic states, 2 runs (66 to 76 atoms): 34 to 70 s each on 16 vCPUs (AMD EPYC).", "rev-vdW-DF2 force constants of an adsorbate by finite differences in the DFT code, 2 runs (76 atoms): 394 to 468 s each on 16 vCPUs (AMD EPYC)."]}